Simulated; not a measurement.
{"formula": "YMg8Cu4", "space_group": "I4/mmm", "property": "Bader charges", "method": {"name": "r²SCAN, with Bader's analysis of the density", "program": "our DFT code", "known_error": "In our tests on over 100 crystals, our DFT code's and VASP's mean charges of an element differed by 0.01 e in the median, and by about 0.3 e at most, in perchlorates, where our DFT code's match a calculation with all the electrons."}, "notes": ["A Bader charge is not an oxidation state: in a salt it's usually smaller, and in an alloy it also counts how the atoms share the space.", "Our own script averages the atoms' charges, and gives any maximum of the density on a bond between two like atoms of a non-metal or metalloid to those atoms.", "Electrons between the atoms, as in an electride, count as an atom's unless the density has a maximum there."], "values": {"mean_charges_e": {"Y": 1.35, "Mg": 1.24, "Cu": -2.75}, "mean_basin_volumes_Å3": {"Y": 19.9, "Mg": 9.0, "Cu": 36.2}, "electrons_outside_the_atoms_per_formula_unit": 0.28}, "structure": {"cell": {"a": 9.46, "c": 5.352}, "sites": [["Y", "2a", 0, 0, 0], ["Mg", "8i", 0.3413, 0, 0], ["Mg", "8j", 0.2841, 0.5, 0], ["Cu", "8f", 0.25, 0.25, 0.25]], "relaxed_in": "r²SCAN", "starting_structure": "a calculated one from the Alexandria database"}, "ground_state": {"method": "r²SCAN", "program": "our DFT code", "energy_above_hull_meV_per_atom": 40, "magnetic_order": "none"}, "notes_on_the_results": {"notes": ["The density has maxima away from the nuclei, whose 0.28 electrons per formula unit belong to no atom."]}, "run_times": {"this_property": ["Our DFT code, r²SCAN single point with Bader charges (13 atoms, 360 k-points): 40 s on 4 vCPUs (AMD EPYC)."]}}